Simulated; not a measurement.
{"formula": "MgIn2Se4", "space_group": "R-3m", "property": "Seebeck coefficient against doping and temperature", "of": {"carriers": "holes"}, "method": {"name": "Boltzmann equation at a constant relaxation time, on r²SCAN's bands with spin–orbit coupling and without rVV10", "program": "The DFT code and BoltzTraP2 26.3.1", "known_error": "In our tests on 18 doped crystals with gaps under 1 eV in r²SCAN, it missed 76 measured coefficients by 24 μV/K in the median, and nine in ten by under 100. Our checks add no k-points between the lines that a note describes, so a value can occasionally be off by several times what they show, above all where many bands cross near an edge, as in a supercell."}, "notes": ["Each mass is that of one parabolic band with as many holes and the same conductivity or Seebeck coefficient. Those are of the holes alone, and count the undoped crystal's own among them.", "While one sign of carrier conducts, the coefficient depends on how the relaxation time changes with energy, and not on its length. The second set of values has scattering in proportion to the density of states, which in doped crystals missed measurements by more, nearly always falling short, and sometimes had the wrong sign.", "Doping only moves the Fermi level in the static crystal's bands, which is crude at 10²¹ per cm³. Phonon drag and polarons are left out, and whether the crystal can be so doped or so heated isn't calculated."], "caution": "Some of these results are doubtful; see the notes after them.", "values": {"net_doping_per_cm3": [1e+18, 1e+19, 1e+20, 1e+21], "seebeck_coefficient_microvolt_per_K": {"300 K": [528, 331, 158, 82], "600 K": [663, 473, 287, 141], "900 K": [-88, 520, 356, 181]}, "seebeck_coefficient_with_scattering_by_density_of_states_microvolt_per_K": {"300 K": [476, 278, 88, 62], "600 K": [347, 384, 200, 98], "900 K": [-479, -135, 266, 138]}, "seebeck_coefficient_by_axis_microvolt_per_K": {"a": {"300 K": [528, 331, 157, 82], "600 K": [665, 473, 286, 141], "900 K": [15, 528, 356, 180]}, "c": {"300 K": [573, 375, 189, 86], "600 K": [352, 506, 320, 168], "900 K": [-534, -113, 386, 222]}}, "conductivity_over_relaxation_time_1e18_per_ohm_m_s": {"300 K": [0.018, 0.18, 1.4, 10], "600 K": [0.013, 0.13, 1.2, 11], "900 K": [0.038, 0.12, 1.2, 12]}, "conductivity_over_relaxation_time_by_axis_1e18_per_ohm_m_s": {"a": {"300 K": [0.027, 0.26, 2.2, 16], "600 K": [0.019, 0.19, 1.8, 17], "900 K": [0.046, 0.18, 1.7, 17]}, "c": {"300 K": [0.00019, 0.0019, 0.019, 0.17], "600 K": [0.00024, 0.0019, 0.019, 0.2], "900 K": [0.021, 0.0045, 0.022, 0.24]}}, "undoped_seebeck_coefficient_microvolt_per_K": {"600 K": -565, "900 K": -378}, "undoped_seebeck_coefficient_with_scattering_by_density_of_states_microvolt_per_K": {"600 K": -622, "900 K": -404}, "undoped_seebeck_coefficient_by_axis_microvolt_per_K": {"a": {"600 K": -523, "900 K": -348}, "c": {"600 K": -677, "900 K": -461}}, "undoped_conductivity_over_relaxation_time_1e18_per_ohm_m_s": {"600 K": 0.0033, "900 K": 0.071}, "undoped_conductivity_over_relaxation_time_by_axis_1e18_per_ohm_m_s": {"a": {"600 K": 0.0036, "900 K": 0.077}, "c": {"600 K": 0.0027, "900 K": 0.057}}, "undoped_carriers_of_each_sign_per_cm3": {"600 K": 1.8e+16, "900 K": 4.2e+17}, "fermi_level_below_the_valence_band_top_eV": {"300 K": [-0.11, -0.04, 0.03, 0.16], "600 K": [-0.27, -0.15, -0.03, 0.15], "900 K": [-0.46, -0.29, -0.1, 0.12]}, "conductivity_mass_in_electron_masses": {"300 K": [1.6, 1.6, 2.0, 2.7], "600 K": [2.2, 2.2, 2.3, 2.5], "900 K": [2.4, 2.4, 2.4, 2.4]}, "seebeck_mass_in_electron_masses": {"300 K": [1.3, 1.3, 1.4, 2.8], "600 K": [2.0, 2.0, 2.1, 2.8], "900 K": [2.4, 2.4, 2.5, 2.7]}, "highest_power_factor_over_relaxation_time_1e10_W_per_m_K2_s": {"300 K": 7.0, "600 K": 22, "900 K": 38}, "doping_at_that_power_factor_per_cm3": {"300 K": 9e+20, "600 K": 1e+21, "900 K": 1e+21}, "seebeck_coefficient_at_that_power_factor_microvolt_per_K": {"300 K": 85, "600 K": 141, "900 K": 181}, "with_a_coefficient_of_at_least_100_microvolt_per_K": {"highest_power_factor_over_relaxation_time_1e10_W_per_m_K2_s": {"300 K": 6.6}, "doping_at_that_power_factor_per_cm3": {"300 K": 6e+20}, "seebeck_coefficient_at_that_power_factor_microvolt_per_K": {"300 K": 101}}, "gap_of_these_bands_eV": 0.76}, "structure": {"cell": {"a": 4.067, "c": 39.796}, "sites": [["Mg", "3a", 0, 0, 0], ["In", "6c", 0, 0, 0.2366], ["Se", "6c", 0, 0, 0.1273], ["Se", "6c", 0, 0, 0.2994]], "relaxed_in": "r²SCAN+rVV10", "starting_structure": "a calculated one from the Materials Project"}, "ground_state": {"method": "r²SCAN+rVV10", "program": "dft", "energy_above_hull_meV_per_atom": 0, "magnetic_order": "none"}, "notes_on_the_results": {"notes": ["The undoped crystal's own electrons and holes change the coefficient by 10 μV/K or more up to 10¹⁹ per cm³ at 900 K, and the second set's often at heavier doping and lower temperature too. Those values, of which some even have their sign reversed, hang on the gap, and on giving electrons and holes the same relaxation time. r²SCAN usually makes a gap too narrow. HSE06 gives these bands a gap of 1.17 eV.", "The bands have a gap of 0.76 eV, against a gap of 0.88 eV without spin–orbit coupling.", "The sums count the calculated bands' states within 1.2 eV of the band edges, with BoltzTraP2's limit on the Fermi function's argument (fd._FD_XMAX) set to 60. For the second set, our script finds the mean squared velocity at each energy in bins of 0.005 meV, on up to eight randomly shifted k-meshes.", "BoltzTraP2 interpolated the bands from 1,066 k-points that symmetry leaves distinct, and misses further points near the edges by about 1 meV. The crystal's lattice planes lie up to 13.3 Å apart, so each k-point near a band edge was put on a line of 16 across the zone, at right angles to those planes. As a check, the sums were repeated with lines of half as many, and with a Fourier series that is smoother from one line to the next, each time with other random shifts. That changes the given tables of Seebeck coefficients and conductivities by 1% or less, with a coefficient's size taken as at least 86 μV/K and at most 500.", "The undoped values hang on the gap, and the coefficient above all on the assumption that electrons and holes have the same relaxation time. At 600 K they hold only for a perfect crystal, since a real one's defects can outnumber so few carriers. At 300 K so few carriers cross the gap that they aren't given.", "The values without an axis are for grains of all orientations side by side. It can conduct under 5% as well along c as it does at best, so the coefficient there is of little use, and a few carriers of the other sign can set it.", "The highest power factor is sought among the dopings of 10¹⁷ to 10²¹ per cm³ that give the coefficient the carriers' own sign, and leave the Fermi level within 0.5 eV of the gap. At 600 and 900 K it is still rising at one of those limits. At 300 K its coefficient is under 100 μV/K in size, so the carriers' own conduction of heat would leave a poor thermoelectric.", "The remaining notes are on the crystal's structure and ground state.", "At its size, the gap in r²SCAN+rVV10 is typically 20 to 40% too narrow, by our tests, and can be under half the real one."]}, "run_times": {"this_property": ["r²SCAN single point, 2 runs (7 atoms): 6 s (64 k-points) and 9 s (256 k-points) on 4 vCPUs (AMD EPYC).", "r²SCAN single point with band energies, 2 runs (7 atoms, 128 k-points): 9 s (bands at 14 k-points) and 15 s (bands at 88 k-points) on 4 vCPUs (AMD EPYC).", "r²SCAN+SOC single point with band energies, 4 runs (7 atoms, 98 k-points): from 6 s (bands at 18 k-points) to 16 s (bands at 96 k-points) on 16 vCPUs (AMD EPYC), summing to 38 s.", "r²SCAN+SOC single point with band energies, 4 runs (7 atoms, 98 k-points, bands at 235 k-points): 3.4 to 4.9 min each on 4 vCPUs (Intel Xeon), summing to 16 min.", "BoltzTraP2, band interpolation and Boltzmann transport, 3 runs (7 atoms, 7 bands): from 28 s (542 irreducible k-points) to 46 s (1,066 irreducible k-points) on 4 vCPUs (AMD EPYC), summing to 1.7 min.", "Together these used 85 vCPU-minutes."]}}